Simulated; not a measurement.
{"formula": "MgSn2Te4", "space_group": "C2/m", "property": "relaxed structure and formation energy", "method": {"name": "r²SCAN+rVV10", "program": "dft", "known_error": "On compounds with a large volume per atom in our tests, it missed measured formation enthalpies by 0.06 eV per atom and volumes by 1.7% on average. Its competing phases and elements may have used one too. Put on one zero, their energies agreed within 0.13 meV per atom in nine of ten, but about one magnetic run in fifty ended in another state."}, "notes": ["A learned potential took the relaxation's first steps, and DFT finished it. No distortion of lower symmetry was looked for, except any that an order of spins or orbitals brings, so the crystal may be unstable against one.", "The values with spin–orbit coupling rest on a further run, with no atom moved. All the others leave it out.", "The hull is built from a list of measured and predicted phases of these elements, in the same method. Most of those were relaxed by a learned potential and then loosely by DFT, which in a few left the potential's cell as it was.", "A label such as Te1 counts that element's sites, in the structure's order.", "The formation energy is relative to hcp Mg, grey Sn and trigonal Te.", "Our list of phases has no other structure of this formula, so none was compared."], "caution": "Some of these results are doubtful; see the notes after them.", "structure": {"cell": {"a": 14.87, "b": 4.421, "c": 7.045, "beta": 110.71}, "sites": [["Mg", "2a", 0, 0, 0], ["Sn", "4i", 0.2813, 0, 0.3025], ["Te", "4i", 0.0857, 0, 0.4536], ["Te", "4i", 0.3677, 0, 0.998]], "relaxed_in": "r²SCAN+rVV10", "before_relaxation": {"source": "a calculated one from the Alexandria database", "space_group": "C2/m", "cell": {"a": 14.89, "b": 4.478, "c": 7.159, "beta": 110.63}, "sites": [["Mg", "2a", 0, 0, 0], ["Sn", "4i", 0.2801, 0, 0.3012], ["Te", "4i", 0.0868, 0, 0.4529], ["Te", "4i", 0.3684, 0, 0.9981]]}}, "values": {"formation_energy_eV_per_atom": -0.42, "energy_above_hull_meV_per_atom": 49, "cohesive_energy_eV_per_atom": 3.1, "band_gap_eV": 0.1, "gap_is_direct": false, "least_direct_gap_eV": 0.42, "density_g_per_cm3": 5.92, "volume_Å3_per_atom": 30.95, "magnetic_order": "none", "formation_energy_with_spin_orbit_eV_per_atom": -0.412, "band_gap_with_spin_orbit_eV": 0.0, "dimensions_of_bonding": 3, "is_polar": false, "nearest_neighbours_Å": {"Te–Te": 2.85, "Sn–Te": 2.86, "Mg–Te": 2.96}, "neighbours": {"Mg": "6 Te (4 at 2.96 and 2 at 2.99 Å) [MgTe₆ octahedron, angles 83 to 97°]", "Sn": "6 Te at 2.86 to 3.43 Å [SnTe₆ octahedron, uneven bonds, angles 75 to 106°]", "Te1": "1 Te at 2.85 Å, 1 Mg at 2.99 Å and 3 Sn (2 at 3.06 and 1 at 3.43 Å)", "Te2": "3 Sn (1 at 2.86 and 2 at 3.31 Å) and 2 Mg at 2.96 Å"}, "shortest_distances_of_other_pairs_Å": {"Sn–Sn": 3.92, "Mg–Sn": 3.97}, "lowest_mixture_of_other_formulas": [{"formula": "SnTe", "space_group": "Fm-3m", "share_of_atoms": 0.571, "formation_energy_eV_per_atom": -0.283, "structure_is_from": "the Materials Project"}, {"formula": "MgTe2", "space_group": "Pa-3", "share_of_atoms": 0.429, "formation_energy_eV_per_atom": -0.716, "structure_is_from": "the Materials Project"}], "energy_above_that_mixture_meV_per_atom": 49}, "notes_on_the_results": {"notes": ["With a gap as narrow as this crystal's, r²SCAN+rVV10 can put the wrong valley lowest, as it does in Ge.", "The strongest bonds, judged by their lengths, form a three-dimensional network, which would be layers without the Sn–Te bonds of 3.31 Å or more.", "No moments survive from a start with parallel spins.", "The band gap is indirect, from a point near k = (0.03, 0.04, 0.35) to a point near k = (0.99, 0.41, −0.5). The least direct gap lies at a point near k = (0.1, 0, 0.21). Here k is in the reciprocal axes of the conventional cell.", "With spin–orbit coupling any gap is at most 0.05 eV.", "In r²SCAN+rVV10, a gap as narrow as this crystal's is often half the real one, or less."]}, "run_times": {"relaxation_and_ground_state": ["The learned potential PET-MAD, first guess at the structure, which DFT may not use (7 atoms): 15 s on 4 vCPUs (Intel Xeon).", "r²SCAN+rVV10 single point, 4 runs (7 atoms): from 6 s (72 k-points, light settings) to 12 s (48 k-points, spin-polarised) on 4 vCPUs (AMD EPYC), summing to 36 s.", "r²SCAN+rVV10 relaxation, 2 runs (7 atoms): 15 s (80 k-points, 9 steps) and 18 s (200 k-points, 7 steps) on 16 vCPUs (AMD EPYC).", "r²SCAN+rVV10 single point with band energies, 3 runs (7 atoms, 120 k-points): from 8 s (bands at 85 k-points) to 10 s (bands at 176 k-points) on 16 vCPUs (AMD EPYC), summing to 27 s.", "r²SCAN+rVV10 single point with band energies, 2 runs (7 atoms, 120 k-points): 8 s (bands at 17 k-points) and 16 s (bands at 51 k-points) on 4 vCPUs (AMD EPYC).", "r²SCAN+rVV10+SOC single point with band energies (7 atoms, 72 k-points, bands at 14 k-points): 12 s on 16 vCPUs (AMD EPYC).", "Together these used 24 vCPU-minutes."]}}